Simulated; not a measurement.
{"formula": "ScTiAs", "space_group": "I4/mmm", "property": "orbital make-up of the electronic states", "method": {"name": "r²SCAN, with Löwdin's projections of the states", "program": "our DFT code", "known_error": "In our tests on 61 crystals, our DFT code and VASP agreed within 0.05 eV on a centre and 1 point on a share nine times in ten, but another choice of orbitals often changes a share by 10 to 60% of itself, and typically moves a centre by 0.1 eV, or by 0.3 for an early metal's d and 0.7 for a metal's p."}, "notes": ["Our DFT code projects the states on free atoms' orbitals, made orthogonal by Löwdin's method, and our own script averages over energy, so counts and shares are approximate.", "A shell's centre is the mean energy of the middle 80% of its filled states, over all its element's atoms, and its marks are the means around their 10% and 90% points. Its count includes its share of the bonds, so a formally empty shell has one too.", "Energies are from the Fermi level, and states are counted down to −17 eV. A shell may have gaps between its marks, so its centre is a mean and needn't be a level. Weight in a distant band can pull a mark far out, and the centre too.", "Densities of states are of both spins, and are converged to about 5%, except beside narrow peaks and in dips. Those at the Fermi level are averaged over about 0.1 eV, so beside a steep edge they take in its tail.", "The rest of the states lies in shells that aren't named, such as most elements' outer s, or in no orbital, as between the atoms. Most metals' empty p shells aren't projected on, so their neighbours' counts and shares take in part of that weight.", "The d shell of Sc is wide enough to take in part of the neighbours' states, so its weight in the filled states and at the Fermi level can be too high.", "The remaining notes are on the crystal's structure and ground state.", "r²SCAN can give a metal moments that are too large, or that the real one lacks, and can choose the wrong order."], "caution": "The crystal's structure or ground state is in some doubt; see the notes after the results.", "structure": {"cell": {"a": 3.818, "c": 14.729}, "sites": [["Sc", "4e", 0, 0, 0.1768], ["Ti", "4c", 0, 0.5, 0], ["As", "4e", 0, 0, 0.367]], "relaxed_in": "r²SCAN", "starting_structure": "a calculated one from the Open Quantum Materials Database"}, "values": {"filled_shells": {"Sc 3d": {"electrons_per_atom": 2.0, "centre_eV": -1.82, "lower_mark_eV": -6.3, "upper_mark_eV": -0.2}, "Ti 3d": {"electrons_per_atom": 3.0, "centre_eV": -1.55, "lower_mark_eV": -4.3, "upper_mark_eV": -0.3}, "As 4s": {"electrons_per_atom": 1.5, "centre_eV": -11.72, "lower_mark_eV": -12.3, "upper_mark_eV": -10.4}, "As 4p": {"electrons_per_atom": 4.0, "centre_eV": -3.8, "lower_mark_eV": -5.2, "upper_mark_eV": -2.4}}, "states_at_the_fermi_level_per_eV_per_atom": 0.55, "mean_states_per_eV_per_atom_in_ranges_from_the_fermi_level": {"−1.5 to 0 eV": 0.74, "−0.3 to 0 eV": 1.0, "0 to 0.3 eV": 0.54, "0 to 1.5 eV": 0.62}, "shares_at_the_fermi_level_percent": {"Sc 3d": 53, "Ti 3d": 37, "As 4p": 3, "the rest": 8}, "states_at_the_fermi_level_per_eV_per_atom_of_its_element": {"Sc 3d": 0.87, "Ti 3d": 0.61, "As 4s": 0.004, "As 4p": 0.042}}, "ground_state": {"method": "r²SCAN", "program": "our DFT code", "energy_above_hull_meV_per_atom": 11, "magnetic_order": "antiferromagnetic"}, "notes_on_the_results": {"notes": ["Within 1.5 eV of the Fermi level the density of states, per eV and atom and averaged over about 0.1 eV, is highest (1.17) at −0.20 eV. It stays above half of that from −1.03 to −0.03 eV. Within 1.5 eV of the Fermi level it is lowest (0.23) at −1.15 eV.", "The remaining notes are on the crystal's structure and ground state.", "The crystal lies 11 meV per atom above another structure of this formula, one from Alexandria in space group P4/nmm.", "In its magnetic order, a distortion shifts atoms by up to 0.03 Å, which is averaged out in the structure that is given."]}, "run_times": {"this_property": ["Our DFT code, r²SCAN single point with density of states (24 atoms, 5×5×5 k-mesh, 9×9×9 k-mesh for the density of states, spin-polarised): 5.7 min on 16 vCPUs (AMD EPYC)."]}}